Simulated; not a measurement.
{"material": "amorphous Ge₄₈S₅₂", "family": "infrared chalcogenide glasses", "design": {"base": "S", "second": "Ge", "second_percent": 48, "third": null, "third_percent": 0, "fourth": null, "fourth_percent": 0}, "nominal_atomic_percent": {"Ge": 48.0, "S": 52.0}, "method": "One cell of this glass, which learned potentials quenched from the melt and DFT then relaxed. One cell's values scatter about the glass's. The melts were cooled under a load, which was chosen to bring six trial glasses near their measured densities. So fast a quench leaves more disorder than a real glass has, and the composition may really crystallise or unmix. VASP then calculated the cells in r²SCAN+rVV10 at one k-point, without spin. A cell counts as relaxed if no force is over 0.15 eV/Å. A learned potential proposes how the ions follow a strain or a field, and directions in which it slides are pinned. That can leave one cell's modulus a fifth too high. The moduli are Voigt's averages, an upper bound. Neighbours are counted within 0.4 Å of the sum of their covalent radii but not across four-membered rings, and their means are over the atoms. The mean bond length averages each kind of bond's median. The formation energy is from the elements' crystals and molecules, whose runs had their own cutoff and k-meshes, with no correction. The electrons' responses are plain r²SCAN's. The spectrum is of independent electrons on a finer mesh, with the empty bands raised by HSE06's shift. Tauc's line is fitted where α is 100,000 to 400,000 per cm. The index is at 1550 nm, from that spectrum alone. The index leaves out the defects' absorption, below the Tauc gap or under 0.25 eV in r²SCAN. A nearly gapless cell's index can be a fifth from the others'.", "check_against_measurements": {"summary": "Against measurements on chalcogenide films and glasses, this method's mean error, and its root-mean-square error in a change, were: density 3% low and 4% (32 cases, and 1 with no value); Young's modulus 14% low and 20% (32 cases); index 7% high and 11% (18 cases); dielectric constant κ 4% high and 24% (8 cases, and 2 with no value); Tauc gap 22% low and 29% (27 cases). Over amorphous materials of all sorts, they were 1% high and 2% for 50 bond lengths, and 1% high and 13% for 53 coordination numbers. Between like materials the Tauc gap did no better than predicting no change. There were too few cases to judge dielectric constant κ. No formation energy or thermal conductivity was compared.", "properties": {"density": {"bar": "met", "least_change_taken_as_resolved": "10%"}, "Young's modulus": {"bar": "missed, with an error in a change of 20%, against a bar of 13% and 44% for predicting no change", "least_change_taken_as_resolved": "22%"}, "refractive index": {"bar": "missed, with an error in a change of 11%, against a bar of 3.5% and 22% for predicting no change", "least_change_taken_as_resolved": "13%"}, "mean bond length": {"bar": "missed, with an error in a change of 2.7% among films, against a bar of 2% and 22% for predicting no change", "least_change_taken_as_resolved": "4%"}, "mean coordination number": {"bar": "missed, with an error in a change of 13% (15% among films), against a bar of 10% and 69% for predicting no change", "least_change_taken_as_resolved": "17%"}}, "failed": {"Tauc gap, between like materials": "an error in a change of 29%, against a bar of 9% and 24% for predicting no change"}}, "atoms_in_the_cell": {"Ge": 48, "S": 52}, "density_g_per_cm3": 3.597, "youngs_modulus_gpa": 33.361, "mean_coordination": 2.9, "mean_bond_length_angstrom": 2.363, "formation_energy_ev_per_atom": -0.186, "static_dielectric_constant": 16.308, "refractive_index": 2.918, "tauc_gap_ev": 1.272, "bulk_modulus_gpa": 23.413, "shear_modulus_gpa": 13.212, "electronic_dielectric_constant": 8.207, "hse06_gap_between_levels_at_gamma_ev": 1.315, "failures": [], "structure_from_the_learned_potential": {"cubic_cell_side_angstrom": 13.305, "positions_angstrom": {"Ge": [[11.981, 10.101, 10.782], [4.456, 5.544, 5.067], [1.912, 9.703, 0.429], [9.44, 9.939, 4.855], [0.016, 4.324, 2.319], [10.244, 8.672, 1.798], [11.178, 2.993, 4.648], [4.553, 12.083, 12.796], [12.665, 7.737, 10.273], [9.634, 3.771, 0.669], [2.994, 6.243, 8.151], [12.669, 3.93, 7.497], [1.25, 12.24, 12.671], [5.499, 8.997, 6.215], [7.662, 6.749, 10.113], [9.864, 0.188, 9.257], [6.618, 0.515, 10.034], [6.0, 2.817, 0.042], [10.344, 4.019, 9.847], [2.756, 1.431, 9.531], [7.547, 1.507, 2.868], [8.808, 4.963, 2.678], [12.082, 6.562, 12.391], [1.626, 3.026, 6.939], [6.779, 12.171, 5.67], [7.275, 9.976, 0.374], [9.872, 5.475, 7.917], [9.491, 10.435, 10.467], [3.292, 2.442, 5.135], [0.239, 0.02, 4.926], [6.49, 4.324, 7.726], [5.603, 5.43, 0.469], [0.948, 9.626, 3.605], [7.13, 9.896, 11.197], [2.125, 12.955, 1.887], [2.149, 2.846, 12.605], [5.296, 2.174, 6.762], [2.965, 11.679, 6.528], [11.162, 0.608, 1.727], [9.293, 11.314, 8.166], [3.638, 3.033, 2.689], [3.277, 9.737, 10.379], [8.338, 7.443, 2.725], [13.116, 11.49, 8.972], [11.458, 0.323, 12.055], [2.537, 8.197, 5.124], [10.103, 5.153, 12.028], [2.252, 6.554, 12.683]], "S": [[13.141, 12.769, 2.609], [0.035, 2.965, 4.267], [8.324, 7.993, 4.93], [0.879, 11.021, 5.494], [8.242, 1.992, 0.403], [11.836, 5.957, 6.958], [7.066, 1.092, 5.744], [1.612, 7.986, 11.017], [4.918, 11.148, 4.982], [8.236, 11.637, 4.064], [11.09, 2.471, 6.807], [6.328, 11.883, 0.968], [12.546, 3.754, 9.739], [0.584, 5.047, 12.647], [8.981, 2.239, 9.601], [3.96, 5.138, 2.198], [2.247, 7.57, 1.316], [10.666, 10.451, 6.661], [5.009, 1.51, 1.737], [12.293, 11.468, 12.65], [6.554, 8.301, 1.697], [11.711, 2.897, 1.051], [3.214, 9.107, 7.117], [9.189, 12.576, 11.275], [8.507, 6.737, 12.182], [12.071, 0.259, 9.696], [2.151, 5.994, 5.813], [9.492, 10.308, 0.501], [7.137, 11.217, 7.662], [10.623, 5.073, 3.996], [11.18, 9.754, 3.518], [8.323, 4.678, 6.492], [9.18, 7.484, 8.657], [0.663, 1.15, 12.068], [5.668, 11.616, 10.698], [4.751, 0.609, 8.317], [7.116, 3.769, 3.418], [1.661, 2.553, 1.631], [2.771, 10.667, 2.433], [12.019, 7.484, 1.176], [1.79, 11.708, 10.433], [3.047, 3.782, 8.529], [6.916, 4.652, 9.936], [6.054, 8.269, 10.079], [5.231, 1.674, 11.548], [4.649, 7.767, 4.273], [1.311, 0.963, 7.729], [4.006, 9.723, 12.648], [4.087, 5.597, 11.95], [5.286, 6.241, 7.339], [10.084, 1.274, 3.75], [2.673, 0.31, 4.578]]}}, "structure_relaxed_by_dft": {"cubic_cell_side_angstrom": 13.35, "positions_angstrom": {"Ge": [[12.022, 10.236, 10.791], [4.633, 5.334, 5.44], [1.844, 9.78, 0.334], [9.478, 9.916, 4.895], [13.207, 4.249, 2.371], [10.351, 8.656, 1.867], [11.068, 2.94, 4.702], [4.634, 12.294, 12.852], [12.726, 7.826, 10.364], [9.55, 3.868, 0.652], [2.927, 6.023, 8.255], [12.696, 3.876, 7.484], [1.285, 12.423, 12.527], [5.561, 8.786, 6.392], [7.934, 7.029, 10.345], [9.83, 0.348, 9.301], [6.525, 0.67, 9.89], [5.963, 2.856, 13.326], [10.455, 4.208, 9.925], [2.728, 1.204, 9.434], [7.465, 1.475, 2.89], [8.745, 4.959, 2.725], [12.254, 6.641, 12.529], [1.584, 2.924, 6.805], [6.724, 12.049, 5.516], [7.401, 10.108, 0.457], [9.924, 5.621, 7.984], [9.553, 10.651, 10.531], [3.236, 2.192, 5.043], [0.098, 13.121, 4.944], [6.659, 4.114, 8.303], [5.614, 5.406, 0.406], [1.041, 9.424, 3.592], [7.22, 10.107, 11.309], [1.964, 13.01, 1.996], [2.192, 2.933, 12.709], [5.269, 2.246, 6.68], [3.004, 11.395, 6.586], [11.009, 0.552, 1.749], [9.217, 11.479, 8.194], [3.552, 3.043, 2.679], [3.366, 9.881, 10.359], [8.365, 7.47, 2.737], [13.031, 11.567, 8.886], [11.545, 0.504, 11.991], [2.674, 7.997, 5.097], [10.258, 5.308, 12.147], [2.369, 6.628, 12.608]], "S": [[12.968, 12.723, 2.567], [13.212, 2.795, 4.238], [8.371, 7.965, 4.993], [0.922, 10.812, 5.48], [8.19, 2.098, 0.239], [11.921, 5.944, 6.972], [6.85, 0.911, 5.44], [1.713, 8.016, 10.904], [4.897, 10.874, 4.978], [8.238, 11.502, 3.952], [11.022, 2.475, 6.877], [6.402, 12.008, 1.005], [12.635, 3.757, 9.742], [0.682, 5.133, 12.666], [9.043, 2.426, 9.792], [3.992, 5.124, 2.131], [2.439, 7.669, 1.182], [10.631, 10.65, 6.682], [4.928, 1.549, 1.666], [12.35, 11.702, 12.598], [6.594, 8.41, 1.708], [11.599, 2.879, 1.033], [3.193, 8.969, 7.143], [9.258, 12.765, 11.364], [9.047, 7.243, 12.293], [12.09, 0.334, 9.63], [2.231, 5.834, 5.802], [9.623, 10.416, 0.686], [7.095, 11.279, 7.597], [10.576, 5.036, 4.036], [11.288, 9.614, 3.668], [8.283, 4.804, 6.753], [9.308, 7.681, 8.693], [0.748, 1.33, 11.894], [5.745, 11.77, 10.738], [4.774, 0.499, 8.219], [7.087, 3.739, 3.513], [1.56, 2.532, 1.634], [2.662, 10.694, 2.383], [12.215, 7.56, 1.28], [1.732, 11.805, 10.239], [2.996, 3.603, 8.472], [7.287, 4.963, 10.46], [6.213, 8.424, 10.236], [5.178, 1.889, 11.419], [4.856, 7.517, 4.448], [1.259, 0.849, 7.614], [3.984, 9.956, 12.644], [4.178, 5.666, 11.853], [5.256, 6.096, 7.672], [9.973, 1.224, 3.815], [2.49, 0.117, 4.434]]}}, "run_times": ["melt and quench on a learned NEP in LAMMPS, and an anneal on PET-MAD-S 1.6, 6 runs (100 atoms): 1,173 to 1,345 s each on 4 vCPUs (AMD EPYC).", "r²SCAN+rVV10 relaxation in VASP, 6 runs (100 atoms): 387 to 1,064 s each on 16 vCPUs (AMD EPYC, Intel Xeon).", "r²SCAN response to a field in VASP, 3 runs (100 atoms): 2,026 to 2,572 s each on 16 vCPUs (AMD EPYC).", "r²SCAN+rVV10 force constants in VASP, 3 runs (100 atoms): 483 to 905 s each on 16 vCPUs (AMD EPYC).", "r²SCAN+rVV10 elastic constants in VASP, 6 runs (100 atoms): 659 to 1,335 s each on 16 vCPUs (AMD EPYC, Intel Xeon).", "HSE06 levels in VASP, 4 runs (100 atoms): 108 to 222 s each on 16 vCPUs (AMD EPYC, Intel Xeon).", "r²SCAN optical spectrum in VASP, 4 runs (100 atoms): 519 to 815 s each on 16 vCPUs (AMD EPYC).", "r²SCAN response to a field in VASP, with no result: 93 s on 16 vCPUs (AMD EPYC)."]}